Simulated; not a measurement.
{"formula": "La", "space_group": "P6_3/mmc", "property": "relaxed structure and ground state", "method": {"name": "r²SCAN+D3", "program": "dft", "in_general": "The crystal is relaxed with density functional theory in a plane-wave PAW code, using r²SCAN+D3, with spin. That is r²SCAN, a meta-GGA functional, with the D3(BJ) correction for dispersion forces. DFT starts from a learned potential's guess (PET-MAD or PET-OMat) where that lies near the starting structure, and from the starting structure too where the guess goes far. A few collinear magnetic orders are tried wherever a moment survives, and the relaxation keeps the starting symmetry unless such an order lowers it. All this is at 0 K, for perfectly ordered crystals, without zero-point energy, spin–orbit coupling or a Hubbard U. D3 adds an attraction between pairs of atoms, whose strength goes by their elements and their numbers of neighbours. It is used with Becke–Johnson damping and without its three-body term. D4 has one, but its pair terms differ too, since they depend on charges and have other fitted numbers. In the binding between layers, chains or molecules, that difference outweighed the triples in about half of 38 crystals that we compared. For some elements the pairs' strength can change abruptly with the number of neighbours, which put steps of up to 75 meV per atom in the energies of their measured crystals as we scaled the cells. Such steps turned up with Cr, Mn, Fe, Co, Ni, Ge, Mo, Tc, Ru, Pd, In, Sn, W, Re, Tl and Pb, though seldom with some of them."}, "notes": ["Formation energy: 0.000 eV per atom, from double hcp La (space group P6_3/mmc)."], "values": {"volume_Å3_per_atom": 35.84, "density_g_per_cm3": 6.44, "formation_energy_eV_per_atom": 0.0, "band_gap_eV": 0.0, "magnetic_order": "none"}, "structure": {"cell": {"a": 3.734, "c": 11.875}, "sites": [["La", "2a", 0, 0, 0], ["La", "2c", "1/3", "2/3", 0.25]], "relaxed_in": "r²SCAN+D3", "starting_structure": "a measured one from the Crystallography Open Database", "before_relaxation": {"space_group": "P6_3/mmc", "cell": {"a": 3.77, "c": 12.159}, "sites": [["La", "2a", 0, 0, 0], ["La", "2c", "1/3", "2/3", 0.25]]}}, "measured": ["Measured at an unlisted temperature: a = 3.770 Å and c = 12.159 Å (Wyckoff, Crystal Structures, volume 1, 1963; COD 9008525). The relaxed volume is 4.2% smaller."], "notes_on_the_results": {"notes": ["Relaxed La: space group P6_3/mmc, 4 atoms in the primitive cell, 35.84 Å³ per atom, 6.44 g/cm³", "Neighbours: La1 has 12 La (6 at 3.67 and 6 at 3.73 Å) [cuboctahedron]. La2 has 12 La (6 at 3.67 and 6 at 3.73 Å) [anticuboctahedron].", "Magnetism: no moments. No lower state came from starting with parallel or opposed spins.", "Band gap (r²SCAN+D3): none, so it is a metal. The density of states at the Fermi level, averaged over about 0.1 eV, is 1.52 per eV per atom."]}, "run_times": {"this_calculation": ["r²SCAN+D3 single point, 6 runs: from 2 s (4 atoms, 300 k-points, light settings) to 54 s (8 atoms, 150 k-points, spin-polarised, light settings) on 4 vCPUs (AMD EPYC), summing to 2.3 min.", "r²SCAN+D3 relaxation (4 atoms, 400 k-points, 5 steps): 15 s on 4 vCPUs (AMD EPYC).", "r²SCAN+D3 relaxation (4 atoms, 1,800 k-points, 4 steps): 45 s on 16 vCPUs (AMD EPYC).", "r²SCAN+D3 single point with band energies (4 atoms, 484 k-points, bands at 144 k-points): 8 s on 4 vCPUs (AMD EPYC).", "s-dftd3, D3 dispersion energies at several volumes (4 atoms): 1 s on 4 vCPUs (Intel Xeon).", "Together these used 23 vCPU-minutes."]}}